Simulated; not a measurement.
{"formula": "SrVF4", "space_group": "C2/c", "property": "altermagnetism and spin splitting", "method": {"name": "r²SCAN+U (U = 1 eV on V)", "program": "dft", "known_error": "Its classing of a given order agreed with a second analysis for all 137 antiferromagnets in our tests, so it is as sure as the calculated order and structure."}, "notes": ["The remaining notes are on the crystal's structure and ground state.", "In our tests on five chlorides and bromides, the gap in r²SCAN with a U was up to 1.5 eV too narrow. We have tested no fluoride, whose gap may be several eV too narrow.", "r²SCAN+U can choose the wrong magnetic order, or give one to a crystal that really has none."], "structure": {"cell": {"a": 7.258, "b": 11.291, "c": 5.36, "beta": 127.47}, "sites": [["Sr", "4e", 0, 0.1393, 0.25], ["V", "4e", 0, 0.5783, 0.25], ["F", "8f", 0.1463, 0.2948, 0.6485], ["F", "8f", 0.234, 0.4651, 0.235]], "relaxed_in": "r²SCAN+U (U = 1 eV on V)", "starting_structure": "a calculated one from the Alexandria database"}, "values": {"is_altermagnet": false, "largest_spin_moment_within_a_sphere_μB": 2.24}, "ground_state": {"method": "r²SCAN+U", "program": "dft", "energy_above_hull_meV_per_atom": 60, "magnetic_order": "antiferromagnetic"}, "notes_on_the_results": {"notes": ["In the calculated order, spins are opposed in all of the V–V pairs at 3.21 Å. The real crystal's pattern can be another.", "It isn't an altermagnet, since an inversion takes one spin's atoms to the other's, which makes the two spins' bands the same at every k-point. None of the orders that were searched is one."]}}